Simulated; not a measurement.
{"material": "Ta(110) on BAs(110) (zinc blende structure)", "family": "metal films on ceramics with which they would react", "design": {"metal": "Ta(110)", "substrate": "BAs(110)"}, "interface": "Ta(110) on BAs(110) (zinc blende structure)", "metal_structure": "bcc", "model": "A clean film on a clean face, at 0 K. It is strained to a common cell with at least six of its atoms to a layer, and never to a smaller one or a multiple of that, even where the two lattices match, so it usually meets the face at many different sites. The work of adhesion is the work to part them, or twice the metal's surface energy if that is less. The contact angle follows from it by the Young–Dupré equation.", "method": "r²SCAN+rVV10 with PAW at 450 eV, in the DFT code. The learned potential PET-MAD searched for the face's reconstruction and the film's placing, and DFT relaxed the lowest that it found, with the ceramic's lower half held and the film's outer layers rigid. There is no dipole correction. Each material's crystal and surface energy, and an insulator's band edges, were calculated once beforehand, and aren't among this design's timed runs.", "check_against_measurements": {"summary": "This method failed its check. On 45 pairs that would react, changes in the work of adhesion were 1.3 J/m² from those of liquid drops, mostly read at second hand, where 0.45 was allowed and predicting none gives 0.94. Under half of the large changes had the right sign. The drops' works were divided by 0.78, for temperature. A real drop lies on the products of its reaction, while this film lies on the unreacted crystal. The angle was not scored, and the height and any barrier are unchecked.", "properties": {}}, "work_of_adhesion_J_per_m2": 3.85, "work_to_part_J_per_m2": 3.85, "work_to_part_before_sides_relax_J_per_m2": 6.37, "work_to_part_by_PET_MAD_J_per_m2": 3.53, "given_back_as_sides_relax_J_per_m2": {"film": 0.16, "ceramic": 2.35}, "contact_angle_degrees": 70, "metal_surface_energy_J_per_m2": 2.86, "ceramic_surface_energy_mean_of_both_faces_J_per_m2": 1.72, "first_layer_above_highest_ceramic_atom_angstrom": 1.47, "first_layer_to_nearest_ceramic_atom": {"Ta–As": {"least_angstrom": 2.5, "mean_angstrom": 2.62, "film_atoms": 6, "film_atoms_near_the_least": 6, "near_means_within_angstrom": 0.35}, "Ta–B": {"least_angstrom": 2.22, "mean_angstrom": 2.4, "film_atoms": 6, "film_atoms_near_the_least": 5, "near_means_within_angstrom": 0.35}}, "in_the_top_angstrom_of_a_cell_of_the_bare_face": "1 As and 1 B", "area_angstrom2": 48.4, "film_principal_strains": [0.0245, 0.0245], "angle_as_laid_between_film_shortest_in_plane_bond_and_face_shortest_repeat_degrees": 15.8, "k_mesh": [4, 3, 1], "electron_barrier_with_HSE06_edges_eV": 1.37, "ceramic_HSE06_gap_on_its_mesh_eV": 1.84, "barrier_range_over_the_middle_atoms_eV": 0.4, "barrier_definition": "The bulk's HSE06 conduction edge, lined up on the electrostatic potential at the slab's middle atoms, less the slab's r²SCAN+rVV10 Fermi level. The range is the span of those atoms' line-ups. That span is between single sites of a thin, relaxed slab, and isn't the mean's error. In 173 test designs the innermost atoms alone moved the mean by at most about 0.25 eV.", "bulk_HSE06_and_r2SCAN_edges_seconds_on_16_CPUs": 22, "structure_relaxed_by_PET_MAD": {"cell_angstrom": [[3.376, 4.775, 0.0], [-6.752, 4.775, 0.0], [0.0, 0.0, 26.923]], "elements": ["As", "As", "As", "B", "B", "B", "As", "As", "As", "B", "B", "B", "As", "As", "As", "B", "B", "B", "As", "As", "As", "B", "B", "B", "As", "As", "As", "B", "B", "B", "Ta", "Ta", "Ta", "Ta", "Ta", "Ta", "Ta", "Ta", "Ta", "Ta", "Ta", "Ta", "Ta", "Ta", "Ta", "Ta", "Ta", "Ta", "Ta", "Ta", "Ta", "Ta", "Ta", "Ta"], "positions_angstrom": [[-3.374, 4.579, 5.5], [-3.374, 9.353, 5.5], [0.002, 4.579, 5.5], [-1.685, 3.619, 6.238], [-5.061, 3.619, 6.238], [1.691, 3.619, 6.238], [-3.375, 6.016, 7.475], [0.001, 1.242, 7.475], [0.001, 6.016, 7.475], [-1.687, 7.179, 7.365], [1.69, 2.405, 7.365], [-1.687, 2.405, 7.365], [-5.064, 3.581, 9.118], [1.688, 3.581, 9.118], [-1.688, 3.581, 9.118], [-3.376, 4.775, 9.118], [0.0, 0.0, 9.118], [-0.0, 4.775, 9.118], [-3.412, 5.933, 10.857], [-0.006, 1.24, 10.901], [0.031, 5.908, 10.816], [-1.668, 7.07, 10.771], [-5.056, 7.188, 10.793], [-1.711, 2.378, 10.736], [-1.531, 7.995, 12.561], [1.669, 3.431, 12.627], [-1.695, 3.608, 12.404], [-3.41, 4.862, 12.656], [-3.397, 10.492, 12.99], [-0.026, 4.773, 12.605], [-5.496, 9.919, 14.54], [-3.791, 12.193, 14.455], [-6.61, 13.006, 14.548], [-9.569, 13.732, 14.479], [-8.267, 10.61, 14.321], [-7.786, 16.025, 14.447], [-4.963, 8.176, 16.749], [-3.28, 10.592, 16.79], [-6.084, 11.41, 16.81], [-8.893, 12.154, 16.732], [-4.395, 13.81, 16.732], [-7.232, 14.574, 16.777], [-5.531, 9.794, 19.093], [-3.842, 12.181, 19.093], [-6.656, 12.977, 19.093], [-9.469, 13.773, 19.093], [-8.344, 10.59, 19.093], [-7.781, 16.16, 19.093], [-4.968, 8.203, 21.423], [-3.28, 10.59, 21.423], [-6.093, 11.386, 21.423], [-8.907, 12.182, 21.423], [-4.405, 13.773, 21.423], [-7.219, 14.569, 21.423]]}, "structure_relaxed_by_DFT": {"cell_angstrom": [[3.376, 4.775, 0.0], [-6.752, 4.775, 0.0], [0.0, 0.0, 26.923]], "elements": ["As", "As", "As", "B", "B", "B", "As", "As", "As", "B", "B", "B", "As", "As", "As", "B", "B", "B", "As", "As", "As", "B", "B", "B", "As", "As", "As", "B", "B", "B", "Ta", "Ta", "Ta", "Ta", "Ta", "Ta", "Ta", "Ta", "Ta", "Ta", "Ta", "Ta", "Ta", "Ta", "Ta", "Ta", "Ta", "Ta", "Ta", "Ta", "Ta", "Ta", "Ta", "Ta"], "positions_angstrom": [[-3.374, 4.579, 5.5], [-3.374, 9.353, 5.5], [0.002, 4.579, 5.5], [-1.685, 3.619, 6.238], [-5.061, 3.619, 6.238], [1.691, 3.619, 6.238], [-3.375, 6.016, 7.475], [0.001, 1.242, 7.475], [0.001, 6.016, 7.475], [-1.687, 7.179, 7.365], [1.69, 2.405, 7.365], [-1.687, 2.405, 7.365], [-5.064, 3.581, 9.118], [1.688, 3.581, 9.118], [-1.688, 3.581, 9.118], [-3.376, 4.775, 9.118], [0.0, 0.0, 9.118], [0.0, 4.775, 9.118], [-3.395, 5.941, 10.845], [0.001, 1.249, 10.911], [0.051, 5.912, 10.81], [-1.653, 7.074, 10.766], [-5.048, 7.185, 10.788], [-1.702, 2.389, 10.738], [-1.54, 8.014, 12.558], [1.714, 3.41, 12.645], [-1.67, 3.615, 12.386], [-3.377, 4.894, 12.65], [-3.38, 10.492, 13.004], [-0.023, 4.811, 12.589], [-5.482, 9.958, 14.51], [-3.807, 12.207, 14.468], [-6.582, 13.022, 14.536], [-9.557, 13.731, 14.495], [-8.246, 10.634, 14.371], [-7.772, 16.018, 14.464], [-4.958, 8.201, 16.747], [-3.278, 10.613, 16.772], [-6.084, 11.424, 16.784], [-8.901, 12.171, 16.717], [-4.381, 13.824, 16.709], [-7.228, 14.596, 16.771], [-5.527, 9.816, 19.012], [-3.839, 12.203, 19.012], [-6.653, 12.999, 19.012], [-9.466, 13.795, 19.012], [-8.341, 10.612, 19.012], [-7.778, 16.182, 19.012], [-4.965, 8.224, 21.342], [-3.277, 10.612, 21.342], [-6.09, 11.407, 21.342], [-8.903, 12.203, 21.342], [-4.402, 13.795, 21.342], [-7.215, 14.59, 21.342]]}, "notes_on_the_results": {"warnings": ["The ceramic's top, from which the height is taken, is at its highest B, and 0.34 Å above the bare face's. Of the atoms in its outer 1 Å, 3 of 3 B have risen by 0.46 to 0.88 Å and 2 of 3 As have sunk by 0.10 to 0.28 Å. The rest have kept their heights within 0.1 Å.", "The ceramic itself would cleave for less than the work of adhesion, at 3.45 J/m².", "By PET-MAD's energies of known phases, these two would react, by 0.70 eV an atom. This is their contact before any new phase has grown."]}, "run_times": ["search of a film's placings with PET-MAD (54 atoms): 80 s on 16 vCPUs (AMD EPYC).", "r²SCAN+rVV10 relaxation of a slab, 5 runs (24 to 54 atoms): 18 to 396 s each on 16 vCPUs (Intel Xeon).", "r²SCAN+rVV10 levels of a slab (54 atoms): 54 s on 16 vCPUs (Intel Xeon)."]}